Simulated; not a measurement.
{"formula": "Ti3MnRu4", "space_group": "P4/mmm", "property": "relaxed structure and formation energy", "method": {"name": "r²SCAN", "program": "dft", "known_error": "On magnetic metals in our tests, it missed measured formation enthalpies by 0.08 eV per atom and volumes by 2% on average. Its competing phases and elements may have used any of our builds. Put on one zero, their energies agreed within 0.13 meV per atom in nine of ten, but about one magnetic run in fifty ended in another state."}, "notes": ["A learned potential took the relaxation's first steps, and DFT finished it. No distortion of lower symmetry was looked for, except any that an order of spins or orbitals brings, so the crystal may be unstable against one.", "The hull is built from a list of measured and predicted phases of these elements, in the same method. Most of those were relaxed by a learned potential and then loosely by DFT, which in a few left the potential's cell as it was.", "In our tests the cohesive energies of 22 transition metals missed by 0.4 eV per atom on average, and a compound carries its elements' errors in proportion.", "The states at the Fermi level are averaged over about 0.1 eV.", "A label such as Ti1 counts that element's sites, in the structure's order.", "The formation energy is relative to ω-Ti (lower in r²SCAN than its usual form), antiferromagnetic δ-Mn (lower in r²SCAN than its usual form) and hcp Ru.", "Our list of phases has no other structure of this formula, so none was compared.", "A non-collinear magnetic order, of which none was calculated, may be lower.", "r²SCAN can give a metal moments that are too large, or that the real one lacks, and can choose the wrong order."], "caution": "Some of these results are doubtful; see the notes after them.", "values": {"formation_energy_eV_per_atom": -0.649, "energy_above_hull_meV_per_atom": 10, "cohesive_energy_eV_per_atom": 5.96, "band_gap_eV": 0.0, "states_at_fermi_level_per_eV_per_atom": 0.45, "unenhanced_sommerfeld_coefficient_mJ_per_K2_per_mol_of_atoms": 1.07, "density_g_per_cm3": 8.77, "volume_Å3_per_atom": 14.27, "magnetic_order": "antiferromagnetic", "kind_of_order_is_decided_in_this_method": true, "net_moment_μB_per_formula_unit": 0.0, "dimensions_of_bonding": 3, "is_polar": false, "nearest_neighbours_Å": {"Ti–Ru": 2.6, "Mn–Ru": 2.67}, "neighbours": {"Ti1": "8 Ru at 2.64 Å and 6 Ti (4 at 3.06 and 2 at 3.10 Å)", "Ti2": "8 Ru (4 at 2.60 and 4 at 2.68 Å), 1 Mn at 2.99 Å and 5 Ti (4 at 3.06 and 1 at 3.10 Å)", "Mn": "8 Ru at 2.67 Å, 2 Ti at 2.99 Å and 4 Mn at 3.06 Å", "Ru1": "8 Ti (4 at 2.64 and 4 at 2.68 Å) and 6 Ru (1 at 3.01, 1 at 3.04 and 4 at 3.06 Å)", "Ru2": "4 Ti at 2.60 Å, 4 Mn at 2.67 Å and 6 Ru (1 at 3.01, 4 at 3.06 and 1 at 3.11 Å)"}, "lowest_mixture_of_other_formulas": [{"formula": "TiRu", "space_group": "Pm-3m", "share_of_atoms": 0.75, "formation_energy_eV_per_atom": -0.839, "structure_is_from": "the Materials Project"}, {"formula": "MnRu", "space_group": "Pm-3m", "share_of_atoms": 0.25, "formation_energy_eV_per_atom": -0.122, "structure_is_by_analogy": true}], "energy_above_that_mixture_meV_per_atom": 10}, "structure": {"cell": {"a": 3.063, "c": 12.171}, "sites": [["Ti", "1a", 0, 0, 0], ["Ti", "2g", 0, 0, 0.2544], ["Mn", "1b", 0, 0, 0.5], ["Ru", "2h", 0.5, 0.5, 0.1248], ["Ru", "2h", 0.5, 0.5, 0.3722]], "relaxed_in": "r²SCAN", "before_relaxation": {"source": "a calculated one from the Alexandria database", "space_group": "P4/mmm", "cell": {"a": 3.078, "c": 12.186}, "sites": [["Ti", "1a", 0, 0, 0], ["Ti", "2g", 0, 0, 0.2553], ["Mn", "1b", 0, 0, 0.5], ["Ru", "2h", 0.5, 0.5, 0.1257], ["Ru", "2h", 0.5, 0.5, 0.3749]]}}, "notes_on_the_results": {"notes": ["In its magnetic order, a distortion shifts atoms by up to 0.02 Å, which is averaged out in the structure that is given."]}, "run_times": {"relaxation_and_ground_state": ["The learned potential PET-OMat, first guess at the structure, which DFT may not use (8 atoms): 9 s on 4 vCPUs (AMD EPYC).", "r²SCAN single point, 8 runs (spin-polarised): from 10 s (8 atoms, 98 k-points) to 29 s (16 atoms, 200 k-points, light settings) on 4 vCPUs (AMD EPYC), summing to 2.6 min.", "r²SCAN single point, 6 runs (spin-polarised): from 14 s (16 atoms, 200 k-points, light settings) to 78 s (32 atoms, 192 k-points) on 16 vCPUs, summing to 3.5 min.", "r²SCAN relaxation, 3 runs (spin-polarised): from 13 s (8 atoms, 768 k-points, 4 steps) to 61 s (32 atoms, 108 k-points, 5 steps) on 16 vCPUs (AMD EPYC), summing to 88 s.", "r²SCAN single point with band energies (32 atoms, 192 k-points, bands at 117 k-points, spin-polarised): 2.1 min on 16 vCPUs (AMD EPYC).", "Together these used 2.1 vCPU-hours."]}}